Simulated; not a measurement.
{"formula": "Na2WO4", "space_group": "Fd-3m", "property": "the formation energy and the cohesive energy", "method": {"name": "the RPA on formation and cohesion, starting from the crystal as relaxed in r²SCAN", "program": "VASP 6.6.1", "as_run": ["VASP calculated the energy by the RPA, with exact exchange, on r²SCAN's orbitals, for the structure that r²SCAN relaxed, and moved no atom."], "by_quantity": ["formation energy, cohesive energy: RPA"], "in_general": "Exact exchange plus correlation in the random-phase approximation (RPA), on r²SCAN's orbitals, for the relaxed crystal, its elements and most free atoms, without vibrations. It takes metals and magnets. In our tests it missed 41 measured formation enthalpies by 0.05 eV per atom on average, and r²SCAN by 0.07. Twelve light insulators' cohesive energies were 0.1 to 0.4 eV per atom below the measurements in Goldzak et al. (2022). VASP gives the exchange and correlation energies. In a second check, our DFT code repeats them for the crystal and most elements, but no free atom. Our own scripts combine and extrapolate runs with several cutoffs, k-meshes, boxes and frozen cores.", "caveats": ["The error is judged from the changes with the k-mesh and from tests against a second program. The cohesive energy's error also has an allowance for the free atoms, which is largest, and partly a guess, for an open d shell. Both errors leave out the RPA's own error.", "The RPA's orbitals, r²SCAN's and not PBEsol's, were chosen here partly because they matched measured energies and volumes slightly better, in tests that may have included this crystal.", "In our tests on seven salts of Na, the RPA's formation energies on r²SCAN's orbitals were lower in VASP than in a second program, by 0.02 to 0.04 eV per atom."]}, "notes": ["VASP calculated the energy by the RPA, with exact exchange, on r²SCAN's orbitals, for the structure that r²SCAN relaxed, and moved no atom.", "The error is judged from the changes with the k-mesh and from tests against a second program. The cohesive energy's error also has an allowance for the free atoms, which is largest, and partly a guess, for an open d shell. Both errors leave out the RPA's own error. The calculations went as far as 27 k-points for Na₂WO₄."], "values": {"formation_energy_by_the_RPA_in_eV_per_atom": -2.29, "cohesive_energy_by_the_RPA_in_eV_per_atom": 5.18}, "structure": {"origin_choice": 2, "cell": {"a": 9.089}, "sites": [["Na", "16c", 0, 0, 0], ["W", "8b", 0.375, 0.375, 0.375], ["O", "32e", 0.2617, 0.2617, 0.2617]], "relaxed_in": "r²SCAN", "starting_structure": "a measured one from the Crystallography Open Database"}, "notes_on_the_results": {"notes": ["Formation energy by the RPA: −2.29 ± 0.03 eV per atom, from bcc Na (space group Im-3m), bcc W (space group Im-3m) and O₂ molecules, whose energies were found beforehand. Solid Na and W are as r²SCAN+rVV10 relaxed them.", "r²SCAN itself gives a formation energy of −2.339 eV per atom.", "Cohesive energy by the RPA: 5.18 ± 0.05 eV per atom, from free atoms, without zero-point motion. For comparison, it gives 1.00 for bcc Na, 8.43 for bcc W and 2.46 for O₂ molecules, in eV per atom.", "r²SCAN itself gives a cohesive energy of 5.41 eV per atom. On the same structure as the RPA, exact exchange alone gives 2.8 eV per atom. All of these leave out spin–orbit coupling, which lowers a free atom of W, whose shell is open. That alone would make a measured cohesive energy lower, by up to about 0.05 eV per atom."], "on_the_method": {"uncertainty_of_the_calculation": {"formation energy": "0.03 eV per atom", "cohesive energy": "0.05 eV per atom"}}}, "run_times": {"this_calculation": ["Choice of k-meshes: 2 s on 4 vCPUs (AMD EPYC).", "VASP, r²SCAN ground state, 4 runs (14 atoms): from 30 s (2×2×2 k-mesh) to 62 s (6×6×6 k-mesh) on 16 vCPUs, summing to 2.7 min.", "VASP, RPA@r²SCAN total energy with its ground state (14 atoms, 4 k-points, 540 eV cutoff, all bands, 360 eV response cutoff): 18 min on 32 vCPUs (AMD EPYC).", "VASP, RPA@r²SCAN total energy at reduced cutoffs with its ground state, 2 runs (14 atoms, 400 eV cutoff, bands to 220 eV, 150 eV response cutoff): 3.1 min (2×2×2 k-mesh) and 3.3 min (4 k-points) on 16 vCPUs (AMD EPYC).", "VASP, RPA@r²SCAN total energy at reduced cutoffs with its ground state (14 atoms, 3×3×3 k-mesh, 400 eV cutoff, bands to 220 eV, 150 eV response cutoff): 13 min on 32 vCPUs (AMD EPYC).", "Together these used 19 vCPU-hours."]}}